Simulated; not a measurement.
{"formula": "SrCaNiF6", "space_group": "P-31c", "property": "magnetic ground state among collinear orders", "method": {"name": "r²SCAN+U (U = 2.4 eV on Ni)", "program": "dft", "known_error": "On oxides and halides with a U in our tests, it told rightly whether a magnet has a net moment or is an antiferromagnet in 158 of 184, missed measured ordered moments by 0.3 μB on average, and gave an order to 10 of 11 that really have none. Its competing phases and elements may have used one too. Put on one zero, their energies agreed within 0.13 meV per atom in nine of ten, but about one magnetic run in fifty ended in another state."}, "notes": ["The moments are spins alone, and a site's is that within a sphere whose radius is about 0.4 of its atom's shortest bond.", "This is the lowest state found from seven collinear starts.", "In our tests on five chlorides and bromides, the gap in r²SCAN with a U was up to 1.5 eV too narrow. We have tested no fluoride, whose gap may be several eV too narrow."], "caution": "Some of these results are doubtful; see the notes after them.", "values": {"magnetic_order": "ferromagnetic", "kind_of_order_is_decided_in_this_method": false, "net_moment_μB_per_formula_unit": 2.0, "magnetisation_T": 0.17, "site_moments_μB": {"Ni": 1.76}}, "structure": {"cell": {"a": 5.57, "c": 10.249}, "sites": [["Sr", "2b", 0, 0, 0], ["Ca", "2c", "1/3", "2/3", 0.25], ["Ni", "2d", "2/3", "1/3", 0.25], ["F", "12i", 0.0311, 0.3689, 0.6397]], "relaxed_in": "r²SCAN+U (U = 2.4 eV on Ni)", "starting_structure": "a calculated one from the Alexandria database"}, "ground_state": {"method": "r²SCAN+U", "program": "dft", "energy_above_hull_meV_per_atom": 71}, "notes_on_the_results": {"notes": ["The lowest orders that were compared lie within 1 meV per magnetic atom of each other, so in this method the crystal would order only below about 10 K, if at all, unless other pairs of spins couple more strongly.", "The magnetic order is undecided, since the lowest states are too close to rank with confidence. One of them has opposed spins and no net moment, and the values are for another."]}}